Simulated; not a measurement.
{"formula": "Pd2Cu8Zn", "space_group": "P-1", "property": "electric field gradients and quadrupole couplings", "method": {"name": "r²SCAN", "program": "our DFT code", "known_error": "In our tests on 74 crystals, 83 quadrupole couplings of various elements lay typically 10% from the measured ones, and within 25% four times in five, though small ones can be far off."}, "notes": ["The gradients are for atoms at rest. Vzz is the tensor's principal value of largest size. A coupling is the size of eQVzz/h, for the isotope's tabulated quadrupole moment Q (Stone, IAEA, INDC(NDS)-0833, 2021). A site's number counts its element's sites in the structure's order.", "The gradient at Pd is what is left of large parts that cancel. In our repeats of gradients over 0.3 × 10²¹ V/m² that passed our other checks, our DFT code's and VASP's sizes differed by over a quarter at 3 of 36 sites of Pd and 12 of 55 of Pt."], "caution": "Some of these results are doubtful; see the notes after them.", "values": {"sites": {"Pd": {"Vzz_1e21_V_per_m2": -1.7, "asymmetry": 0.22, "isotope": "105Pd", "quadrupole_coupling_size_MHz": 27.1, "highest_NQR_line_MHz": 8.04}, "Cu1": {"Vzz_1e21_V_per_m2": 1.57, "asymmetry": 0.63, "Vzz_axis": "at 55° to its shortest bond (to Cu)", "isotope": "63Cu", "quadrupole_coupling_size_MHz": 8.34, "highest_NQR_line_MHz": 4.44}, "Cu2": {"Vzz_1e21_V_per_m2": -1.52, "asymmetry": 1.0, "isotope": "63Cu", "quadrupole_coupling_size_MHz": 8.11, "highest_NQR_line_MHz": 4.68}, "Cu3": {"Vzz_1e21_V_per_m2": 1.54, "asymmetry": 0.56, "Vzz_axis": "at 75° to its shortest bond (to Cu)", "isotope": "63Cu", "quadrupole_coupling_size_MHz": 8.17, "highest_NQR_line_MHz": 4.29}, "Cu4": {"Vzz_1e21_V_per_m2": 0.66, "asymmetry": 0.9, "Vzz_axis": "at 50° to its shortest bond (to Cu)", "isotope": "63Cu", "quadrupole_coupling_size_MHz": 3.5, "highest_NQR_line_MHz": 1.97}, "Zn": {"Vzz_1e21_V_per_m2": -2.34, "asymmetry": 0.51, "isotope": "67Zn", "quadrupole_coupling_size_MHz": 6.91, "highest_NQR_line_MHz": 1.98}}}, "structure": {"cell": {"a": 4.494, "b": 5.803, "c": 5.769, "alpha": 107.28, "beta": 104.84, "gamma": 97.66}, "sites": [["Pd", "2i", 0.0989, 0.812, 0.3598], ["Cu", "2i", 0.1862, 0.6389, 0.7342], ["Cu", "2i", 0.2839, 0.4549, 0.093], ["Cu", "2i", 0.3602, 0.2821, 0.4514], ["Cu", "2i", 0.4529, 0.0904, 0.8236], ["Zn", "1a", 0, 0, 0]], "relaxed_in": "r²SCAN", "starting_structure": "a calculated one from the Alexandria database"}, "ground_state": {"method": "r²SCAN", "program": "our DFT code", "energy_above_hull_meV_per_atom": 54, "magnetic_order": "none"}, "notes_on_the_results": {"notes": ["At Cu4, a coarser mesh of k-points changes the gradient by 9%.", "By Löwdin's projections, Cu1's d orbitals hold 9.80 electrons, and dxy + dx²−y² − (dxz + dyz)/2 − dz² is 0.00, with z along the axis of Vzz; Cu2's d orbitals hold 9.80 electrons, and dxy + dx²−y² − (dxz + dyz)/2 − dz² is 0.00, with z along the axis of Vzz; Cu3's d orbitals hold 9.80 electrons, and dxy + dx²−y² − (dxz + dyz)/2 − dz² is 0.00, with z along the axis of Vzz. These counts move charge from anions to cations, so they compare only between sites with like neighbours, and to about 0.03 electron. A positive imbalance makes Vzz more positive, but uneven p orbitals, which aren't counted, often outweigh it.", "At Pd and Zn, a coarser mesh of k-points may change the gradient by up to a quarter, or by 0.04 × 10²¹ V/m² where it is small.", "Where the asymmetry is near 1, Vzz's sign and axis say little."]}, "run_times": {"this_property": ["Our DFT code, r²SCAN single point with electric field gradients, 2 runs (11 atoms): 31 s (693 k-points) and 2.3 min (1,400 k-points) on 16 vCPUs.", "Our DFT code, r²SCAN single point (11 atoms, 693 k-points): 54 s on 16 vCPUs (Intel Xeon).", "Together these used 59 vCPU-minutes."]}}